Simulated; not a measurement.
{"formula": "TlAgCd2F8", "space_group": "Pmmm", "property": "band gap", "method": {"name": "HSE06, without phonons or spin–orbit coupling, but for the values that name the coupling", "program": "dft", "known_error": "In our tests on 80 compounds of Cu or Ag, HSE06 missed the measured gap by 0.35 eV on average, and was usually too narrow."}, "notes": ["The change that spin–orbit coupling makes to the gap is from HSE06 made self-consistent with it.", "In our tests on five halides of Tl or Pb, HSE06's gap with the coupling was 0.4 to 1.0 eV narrower than the measured one.", "The remaining notes are on the crystal's structure and ground state.", "r²SCAN puts Cu's and Ag's filled d levels too high, so such a compound's gap is typically 1 to 2 eV too narrow, and can close."], "structure": {"cell": {"a": 3.929, "b": 5.442, "c": 7.641}, "sites": [["Tl", "1a", 0, 0, 0], ["Ag", "1c", 0, 0, 0.5], ["Cd", "2t", 0.5, 0.5, 0.2594], ["F", "2o", 0.5, 0.2421, 0], ["F", "2p", 0.5, 0.2629, 0.5], ["F", "4u", 0, 0.2591, 0.2233]], "relaxed_in": "r²SCAN", "starting_structure": "a calculated one from the Alexandria database"}, "values": {"band_gap_eV": 0.88, "gap_type": "direct", "valence_top_at": "Γ", "conduction_bottom_at": "Γ", "least_direct_gap_eV": 0.88, "band_gap_with_spin_orbit_eV": 0.83, "least_direct_gap_with_spin_orbit_eV": 0.83}, "ground_state": {"method": "r²SCAN", "program": "dft", "energy_above_hull_meV_per_atom": 30, "band_gap_eV": 0.0, "band_gap_with_spin_orbit_eV": 0.0, "magnetic_order": "none"}, "notes_on_the_results": {"notes": ["The structure was relaxed as a metal's, since r²SCAN leaves it no gap."]}, "run_times": {"this_property": ["HSE06 single point with band energies, 2 runs (12 atoms, 108 k-points): 31 s (bands at 12 k-points) and 32 s (bands at 4 k-points) on 16 vCPUs (Intel Xeon).", "HSE06 single point (12 atoms, 108 k-points): 21 s on 16 vCPUs (Intel Xeon).", "HSE06+SOC single point with band energies, 2 runs (12 atoms, 108 k-points): 2.6 min (bands at 4 k-points) and 5.3 min (bands at 2 k-points) on 32 vCPUs (Intel Xeon).", "Together these used 4.6 vCPU-hours."]}}